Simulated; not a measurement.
{"formula": "CsGa3", "space_group": "I-4m2", "property": "electric field gradients and quadrupole couplings", "method": {"name": "r²SCAN", "program": "dft", "known_error": "In our tests on 74 crystals, 83 quadrupole couplings of various elements lay typically 10% from the measured ones, and within 25% four times in five, though small ones can be far off."}, "notes": ["The gradients are for atoms at rest. Vzz is the tensor's principal value of largest size. A coupling is the size of eQVzz/h, for the isotope's tabulated quadrupole moment Q (Stone, IAEA, INDC(NDS)-0833, 2021). A site's number counts its element's sites in the structure's order."], "caution": "The crystal's structure or ground state is in some doubt; see the notes after the results.", "values": {"sites": {"Cs1": {"Vzz_1e21_V_per_m2": -6.47, "asymmetry": 0.0, "isotope": "133Cs", "quadrupole_coupling_size_MHz": 0.536, "highest_NQR_line_MHz": 0.115}, "Cs2": {"Vzz_1e21_V_per_m2": -7.6, "asymmetry": 0.2, "isotope": "133Cs", "quadrupole_coupling_size_MHz": 0.631, "highest_NQR_line_MHz": 0.135}, "Ga1": {"Vzz_1e21_V_per_m2": -1.29, "asymmetry": 0.0, "Vzz_axis": "along c", "isotope": "69Ga", "quadrupole_coupling_size_MHz": 5.34, "highest_NQR_line_MHz": 2.67}, "Ga2": {"Vzz_1e21_V_per_m2": -4.45, "asymmetry": 0.73, "Vzz_axis": "at 18° to its shortest bond (to Ga)", "isotope": "69Ga", "quadrupole_coupling_size_MHz": 18.4, "highest_NQR_line_MHz": 9.99}, "Ga3": {"Vzz_1e21_V_per_m2": 9.75, "asymmetry": 0.34, "Vzz_axis": "at right angles to c", "isotope": "69Ga", "quadrupole_coupling_size_MHz": 40.3, "highest_NQR_line_MHz": 20.5}}}, "structure": {"cell": {"a": 6.396, "c": 15.265}, "sites": [["Cs", "2a", 0, 0, 0], ["Cs", "4f", 0, 0.5, 0.1274], ["Ga", "2b", 0, 0, 0.5], ["Ga", "8i", 0.2091, 0, 0.2253], ["Ga", "8i", 0.3077, 0, 0.389]], "relaxed_in": "r²SCAN", "starting_structure": "a calculated one from the Materials Project"}, "ground_state": {"method": "r²SCAN", "program": "dft", "energy_above_hull_meV_per_atom": 0, "magnetic_order": "none"}, "notes_on_the_results": {"notes": ["By Löwdin's projections, Ga1's p orbital along the axis of Vzz holds 0.73 electrons, and the two across it 0.71 each on average; Ga2's p orbital along the axis of Vzz holds 0.71 electrons, and the two across it 0.63 each on average; Ga3's p orbital along the axis of Vzz holds 0.55 electrons, and the two across it 0.74 each on average. These counts move charge from anions to cations, so they compare only between sites with like neighbours, and to about 0.03 electron. In our tests an imbalance of under 0.2 electron followed the gradient poorly.", "The remaining notes are on the crystal's structure and ground state.", "In r²SCAN, a gap as narrow as this crystal's is often half the real one, or less."]}, "run_times": {"this_property": ["r²SCAN single point with electric field gradients (12 atoms, 147 k-points): 19 s on 4 vCPUs (AMD EPYC).", "r²SCAN single point (12 atoms, 147 k-points): 29 s on 4 vCPUs (AMD EPYC).", "Together these used 3.2 vCPU-minutes."]}}